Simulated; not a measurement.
{"formula": "Nb2Co12As7", "space_group": "P-6", "property": "magnetic ground state among collinear orders", "method": {"name": "r²SCAN", "program": "dft", "known_error": "On metals of V to Ni other than oxides and halides in our tests, it told rightly whether a magnet has a net moment or is an antiferromagnet in 82 of 96, made strong magnets' net moments 14% too large on average, and gave moments to 13 of 22 that have no magnetic order. Its competing phases and elements may have used any of our builds. Put on one zero, their energies agreed within 0.13 meV per atom in nine of ten, but about one magnetic run in fifty ended in another state."}, "notes": ["The moments are spins alone, and a site's is that within a sphere whose radius is about 0.4 of its atom's shortest bond.", "A label such as Nb1 counts that element's sites, in the structure's order.", "Moments that are too large can reverse the polarisation's sign, as they do in iron.", "r²SCAN puts the magnetic metals Cr, Fe and Co too low in energy beside many of their compounds, so one that has been made can seem unstable, most of all where that element is among its competing phases.", "In our tests r²SCAN made most magnetic metals' net moments too large, a few by over half. A weak moment can be several times too large, and even a large one may not be real."], "caution": "Some of these results are doubtful; see the notes after them.", "structure": {"cell": {"a": 9.164, "c": 3.625}, "sites": [["Nb", "1a", 0, 0, 0], ["Nb", "1d", "1/3", "2/3", 0.5], ["Co", "3j", 0.0993, 0.3945, 0], ["Co", "3j", 0.3864, 0.211, 0], ["Co", "3k", 0.0525, 0.7692, 0.5], ["Co", "3k", 0.5415, 0.11, 0.5], ["As", "1e", "2/3", "1/3", 0], ["As", "3j", 0.0821, 0.6279, 0], ["As", "3k", 0.253, 0.0424, 0.5]], "relaxed_in": "r²SCAN", "starting_structure": "a guess, made by putting other elements into another crystal's structure, and relaxing or resizing it with learned potentials"}, "values": {"magnetic_order": "ferromagnetic", "kind_of_order_is_decided_in_this_method": true, "net_moment_μB_per_formula_unit": 10.81, "magnetisation_T": 0.48, "site_moments_μB": {"Nb1": 0.44, "Nb2": 0.46, "Co1": 0.84, "Co2": 0.52, "Co3": 0.81, "Co4": 1.41}, "spin_polarisation_at_fermi_level_percent": -34, "list_of_orders": [{"order": "parallel spins", "energy_meV_per_magnetic_atom": 0}, {"order": "spins opposed in none of the Co1–Co2 pairs at 2.53 Å, half of the Co2–Co3 pairs at 2.59 Å, half of the Co3–Co4 pairs at 2.68 Å and none of the Co1–Co4 pairs at 2.78 Å (0.2 to 1.6 μB on only 11/12 of the Co)", "energy_meV_per_magnetic_atom": 38}, {"order": "spins opposed in all of the Co1–Co2 pairs at 2.53 Å, none of the Co2–Co3 pairs at 2.59 Å, none of the Co3–Co4 pairs at 2.68 Å and 1/3 of the Co1–Co4 pairs at 2.78 Å", "energy_meV_per_magnetic_atom": 50}]}, "ground_state": {"method": "r²SCAN", "program": "dft", "energy_above_hull_meV_per_atom": 79}, "notes_on_the_results": {"notes": ["By their coarse meshes of k-points, the list's energies can be several meV off.", "The polarisation is averaged over about 0.1 eV, and is negative since it favours the minority spin.", "This is the lowest state found from 17 collinear starts. The list's distances and energies, per Co, are from rougher runs with fewer k-points, on the structure relaxed from parallel spins. With the two compared states relaxed and with the full k-points, the best other state lies 32 meV per Co higher. The list leaves out further states, from +60 up.", "It isn't a half-metal: the minority spin has a gap of 0.20 eV, but the Fermi level lies 0.17 eV below it."]}}